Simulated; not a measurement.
{"formula": "Na6CeO5", "space_group": "I4mm", "property": "band gap", "method": {"name": "HSE06, without phonons or spin–orbit coupling, but for the values that name the coupling", "program": "dft", "known_error": "In our three tests on gaps that end in an empty f level, HSE06 without spin–orbit coupling lay 0 to 1.1 eV above the measured optical gap."}, "notes": ["The change that spin–orbit coupling makes to the gap is from HSE06 made self-consistent with it.", "Coordinates of k are in the reciprocal axes of the conventional cell."], "values": {"band_gap_eV": 4.08, "gap_type": "direct", "valence_top_at": "Γ", "conduction_bottom_at": "Γ", "least_direct_gap_eV": 4.08, "band_gap_with_spin_orbit_eV": 4.03, "gap_type_with_spin_orbit": "indirect", "valence_top_with_spin_orbit_at": "near k = (0, 0, 0.54)", "least_direct_gap_with_spin_orbit_eV": 4.07}, "structure": {"cell": {"a": 7.877, "c": 5.467}, "sites": [["Na", "4b", 0, 0.5, 0], ["Na", "8c", 0.198, 0.198, 0.0981], ["Ce", "2a", 0, 0, 0.6581], ["O", "2a", 0, 0, 0.253], ["O", "8d", 0.2731, 0, 0.7565]], "relaxed_in": "r²SCAN", "starting_structure": "a calculated one, made by putting other elements into a structure from the Materials Project or the Crystallography Open Database and relaxing it with the learned potential PET-OMat"}, "ground_state": {"method": "r²SCAN", "program": "dft", "energy_above_hull_meV_per_atom": 5, "band_gap_eV": 2.67, "magnetic_order": "none"}, "run_times": {"this_property": ["HSE06 single point with band energies (12 atoms, 81 k-points, bands at 5 k-points): 48 s on 16 vCPUs (Intel Xeon 6975P-C).", "r²SCAN+SOC single point with band energies (12 atoms, 32 k-points, with a search for the band edges over many further k-points): 3 s on one H100 GPU.", "HSE06+SOC single point with band energies (12 atoms, 81 k-points, bands at 2 k-points): 3.3 min on 16 vCPUs (AMD EPYC).", "Together these used 65 vCPU-minutes and 3 s of an H100."]}}